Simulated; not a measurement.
{"formula": "MnNi7As2", "space_group": "I4/mmm", "property": "magnetic ground state among collinear orders", "method": {"name": "r²SCAN", "program": "dft", "known_error": "On metals of V to Ni other than oxides and halides in our tests, it told rightly whether a magnet has a net moment or is an antiferromagnet in 82 of 96, made strong magnets' net moments 14% too large on average, and gave moments to 13 of 22 that have no magnetic order. Its competing phases and elements may have used any of our builds. Put on one zero, their energies agreed within 0.13 meV per atom in nine of ten, but about one magnetic run in fifty ended in another state."}, "notes": ["The moments are spins alone, and a site's is that within a sphere whose radius is about 0.4 of its atom's shortest bond.", "A label such as Ni1 counts that element's sites, in the structure's order.", "Plain r²SCAN's moments in the antiferromagnetic metals that we tested were about right where the measured ones are large, but 1 to 2 μB too high where those are about 2 μB or less. Plain r²SCAN also gives moments, small or large, to many metals that have no magnetic order."], "caution": "Some of these results are doubtful; see the notes after them.", "values": {"magnetic_order": "antiferromagnetic", "kind_of_order_is_decided_in_this_method": true, "net_moment_μB_per_formula_unit": 0.0, "site_moments_μB": {"Mn": [3.68, -3.68], "Ni1": [0.49, -0.49], "Ni3": [0.26, -0.26]}, "list_of_orders": [{"order": "the ground state's order (spins opposed in none of the Mn–Mn pairs at 3.62 Å and all at 9.79 Å)", "energy_meV_per_magnetic_atom": -17.0}, {"order": "parallel spins", "energy_meV_per_magnetic_atom": 0}, {"order": "spins opposed in half of the Mn–Mn pairs at 3.62 Å and half at 9.79 Å", "energy_meV_per_magnetic_atom": 119}, {"order": "spins opposed in all of the Mn–Mn pairs at 3.62 Å and half at 9.79 Å", "energy_meV_per_magnetic_atom": 154}]}, "structure": {"cell": {"a": 3.624, "c": 18.891}, "sites": [["Mn", "2a", 0, 0, 0], ["Ni", "2b", 0, 0, 0.5], ["Ni", "4d", 0, 0.5, 0.25], ["Ni", "8g", 0, 0.5, 0.0932], ["As", "4e", 0, 0, 0.3293]], "relaxed_in": "r²SCAN", "starting_structure": "a calculated one from the Alexandria database"}, "ground_state": {"method": "r²SCAN", "program": "dft", "energy_above_hull_meV_per_atom": 49}, "notes_on_the_results": {"notes": ["By their coarse meshes of k-points, the list's energies can be several meV off.", "Spins are parallel out to 8.10 Å, and opposed in all of the Mn–Mn pairs at 9.79 Å and in none at 10.25 Å. The spins form alternating (001) layers, 9.4 Å apart.", "This is the lowest state found from five collinear starts. The list's distances and energies, per Mn, are from rougher runs with fewer k-points, on the structure relaxed from parallel spins. With the full k-points, and relaxed only where that promised a gain, this state lies 14.3 meV per Mn below parallel spins. Relaxing this order promised next to no gain, so its structure is the one to which the parallel start relaxed."]}}